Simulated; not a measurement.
{"formula": "Ca2Au4Zn3", "space_group": "Cmce", "property": "plasma frequency and Fermi velocity", "method": {"name": "r²SCAN", "program": "The DFT code and BoltzTraP2 26.3.1", "known_error": "In our tests on 28 metals, its plasma frequencies missed the measured ones by 13% in the median and were mostly too high, most of all in the magnets Fe and FeSn, at 1.7 and 2.6 times the measured."}, "notes": ["BoltzTraP2 interpolated the bands from 5148 irreducible k-points. The sums over the Fermi surface are at 300 K, without spin–orbit coupling. The plasma frequency is Drude's, unscreened. All electrons are taken to have one mean free path λ, which isn't calculated. Correlations that make electrons heavier are left out."], "structure": {"cell": {"a": 5.77, "b": 15.448, "c": 7.808}, "sites": [["Ca", "8f", 0, 0.1113, 0.4104], ["Au", "8e", 0.25, 0.4445, 0.25], ["Au", "8f", 0, 0.1839, 0.0256], ["Zn", "4a", 0, 0, 0], ["Zn", "8e", 0.25, 0.2725, 0.25]], "relaxed_in": "r²SCAN", "starting_structure": "a calculated one from the Alexandria database"}, "values": {"plasma_frequency_eV": 4.32, "rms_fermi_velocity_1e5_m_per_s": 6.54, "resistivity_times_mean_free_path_1e-16_ohm_m2": 18.6, "lowest_plasma_frequency_eV": 3.48, "highest_plasma_frequency_eV": 5.23, "resistivity_times_mean_free_path_along_best_axis_1e-16_ohm_m2": 13.2, "resistivity_times_mean_free_path_along_worst_axis_1e-16_ohm_m2": 26.0}, "ground_state": {"method": "r²SCAN", "program": "dft", "energy_above_hull_meV_per_atom": 6, "magnetic_order": "none"}, "notes_on_the_results": {"notes": ["The plasma frequency is 5.23 eV along c, 4.05 along a and 3.48 along b, with a root mean square of 4.32. On their own k-mesh, these sums have 0.32 states per eV and atom at the Fermi level.", "The resistivity times λ is 13.2 × 10⁻¹⁶ Ω m² along c, 21.1 along a and 26.0 along b, with a harmonic mean of 18.6."]}, "run_times": {"this_property": ["r²SCAN single point with band energies, 18 runs (18 atoms, 144 k-points): from 18 s (bands at 50 k-points) to 87 s (bands at 770 k-points) on 16 vCPUs (AMD EPYC), summing to 19 min.", "BoltzTraP2, band interpolation and Boltzmann transport, 5 runs (18 atoms, 7 bands): from 6 s (50 irreducible k-points) to 21 s (1,881 irreducible k-points) on 4 vCPUs (AMD EPYC), summing to 46 s.", "BoltzTraP2, band interpolation and Boltzmann transport (18 atoms, 7 bands, 5,148 irreducible k-points): 77 s on 32 vCPUs (AMD EPYC).", "Together these used 5.8 vCPU-hours."]}}